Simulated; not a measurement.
{"fragment": "Al(CH3)3F", "formula": "AlC3H9F", "face": "D0₂₃-ZrAl₃(110)", "about": "Part of a network of reactions for the thermal atomic layer deposition of ZrAl3 on itself. The slab was cut from the crystal at rev-vdW-DF2's lattice (a = 4.007, c = 17.296 Å), and is 8.6 Å thick, with its lowest 57% of atoms held and Al outermost. In rev-vdW-DF2 it had the lowest surface energy of 26 endings of 5 low-index faces that aren't polar, each in its smallest cell, at chemical potentials midway between those of the film's equilibria with its two neighbouring solids. In rev-vdW-DF2's tests of this slab with Cl, CO and an adatom, a finer k-mesh than the energies' moved an energy of adsorption by up to 0.03 eV (1.9%), a wider cell (where the site was the same) by 0.01 eV (0.7%), and more held layers by 0.05 eV (3.6%), where the percentages are of those energies' mean size. The film is taken to be this form of the crystal, though it may grow in another, or be amorphous.", "method": "Plane-wave PAW DFT. rev-vdW-DF2 made the structures and vibrations, from starts that learned potentials proposed, and r²SCAN+rVV10, optB88-vdW and RPBE are single points on those structures. optB88-vdW is close kin to rev-vdW-DF2, so their agreement shows little, and RPBE has no dispersion, so it binds large fragments too weakly. A star marks what is adsorbed. Each fragment is alone in its cell on a clean face, where a film that grows is crowded and rough. Energies are electronic, with no zero-point energy unless they say so. The slab is Al66Zr18, with its lowest 48 atoms held, in a cell of 1.47 nm² by 27.5 Å, with a dipole correction. Its k-mesh is 2×2 shifted for structures and 3×3 shifted for energies, which are extrapolated from a Gaussian smearing of 0.2 eV. Each energy had a search for lower electronic states. rev-vdW-DF2's also tested for a magnet, and the other methods have spin only where it found one. Free molecules and solids were relaxed in rev-vdW-DF2 too, in cells and meshes of their own, and each method has one cutoff for them and the slab. Atoms count as bonded within 1.22 times the sum of their covalent radii plus 0.1 Å, and hollows of different stacking aren't told apart. Wavenumbers are with the slab held still, so by the reduced mass the stretch of a bond to one of its atoms is too low, by up to about half where that atom is much the lighter.", "search": "The learned potential PET-MAD relaxed 112 starts, which were made by docking it at random sites. It then tried 96 changes to the lowest. Another learned potential relaxed 144 more starts. DFT relaxed 5 of the proposed structures.", "known_errors": ["Against 9 binding energies of H, O and small molecules on Ru, Rh and Ir, derived from measurements, the mean absolute error was 0.33 eV (29% of the mean size) in rev-vdW-DF2, 0.49 (43%) in r²SCAN+rVV10, 0.33 (29%) in optB88-vdW and 0.29 (25%) in RPBE. In rev-vdW-DF2, all of them were too strong. RPBE's error is mostly that of NH₃ and two alkanes, which it binds too weakly or not at all. In rev-vdW-DF2, 7 differences between them of over 0.2 eV (0.61 on average) were 25% off, and 100% had the right sign. So rev-vdW-DF2 missed our pass mark (0.2 eV and 25%, with differences under 50% off and 85% right in sign). Trends between faces are barely tested. No measured case had a halogen, a precursor or a large ligand, or was on Mo or a compound.", "In all 26 whole reactions that were checked against tabulated enthalpies (of metal halides, carbonyls and RuO₄), all four methods put the way from the gaseous precursor to the film too far uphill, by a mean 1.6 to 1.9 eV a molecule (47% to 57% of the mean size). Their spread doesn't show this error, and how it's shared among the steps is unknown.", "A random 75 early fragments were searched again, about three times as hard and from another seed. In rev-vdW-DF2 that found a state over 0.1 eV lower (3% of a mean formation energy) in 6 of them, by at most 0.8 eV. The larger ones among them had had about 50 to 65 starts on PET-MAD, where later ones have 112."], "first_starts_that_became_something_else_on_PET-MAD": {"Al(CH3)2F* + CH3*": 39, "Al(CH3)3* + F*": 5}, "formation_energy_eV": {"reaction": "Al(solid) + 3 CH4(g) + HF(g) → Al(CH3)3F* + 2 H2(g)", "rev-vdW-DF2": -0.85, "r²SCAN+rVV10": -0.94, "optB88-vdW": -1.22, "RPBE": 0.26, "range": "1.48 eV, 181% of their mean size (0.37 eV without RPBE)", "signs": "differ, but only by RPBE's"}, "in_rev-vdW-DF2": {"bonded": "Al to 1 Al; C to 1 Al; F to 1 Al", "bonds_to_the_slab_Å": {"Al1–Al(s)": [3.17], "C10–Al(s)": [2.23], "F14–Al(s)": [1.84]}, "own_bonds_Å": {"Al1–C2": 1.97, "Al1–C6": 1.96, "Al1–C10": 2.12, "Al1–F14": 1.83}, "bader_charge_e": -0.97, "bader_charges_e": {"Al1": 2.35, "C2": -0.73, "C6": -0.7, "C10": -0.91, "F14": -0.96}, "work_function_eV": {"clean": 4.21, "with_it": 4.26}, "largest_move_of_a_slab_atom_Å": 0.22, "poses_and_their_eV_above_it_on_the_structures_mesh": [["Al to 1 Al; C to 1 Al; F to 1 Al", 0.0], ["C to 1 Al; F to 1 Al", 0.01], ["C to 1 Al; F to 1 Al", 0.03], ["F to 1 Al", 0.08]], "structure_Å": "Al1 0.00 0.00 2.97; C2 1.69 -0.98 2.78; H3 2.01 -1.36 3.77; H4 1.59 -1.85 2.12; H5 2.51 -0.36 2.39; C6 -0.86 0.15 4.73; H7 -1.84 0.64 4.69; H8 -0.24 0.71 5.44; H9 -1.02 -0.85 5.17; C10 0.01 2.01 2.29; H11 0.72 2.20 3.13; H12 -1.02 2.13 2.67; H13 0.14 2.92 1.69; F14 -1.30 -0.71 1.91; Al(s) 0.52 1.44 0.20; Al(s) -1.57 -0.74 0.09"}, "run_times": ["a search for a fragment's poses with the learned potential PET-MAD (98 atoms): 704 s on 16 vCPUs (AMD EPYC).", "relaxations with a learned potential, and not DFT (98 atoms): 36 s on one shared H100.", "rev-vdW-DF2 relaxation of a slab, 6 runs (84 to 98 atoms): 34 to 270 s each on 16 vCPUs (AMD EPYC, Intel Xeon).", "rev-vdW-DF2 single point on a slab, with a search for lower electronic states, 4 runs (84 to 98 atoms): 20 to 343 s each on 16 vCPUs (AMD EPYC).", "r²SCAN+rVV10 single point on a slab, with a search for lower electronic states, 2 runs (84 to 98 atoms): 112 to 195 s each on 16 vCPUs (AMD EPYC, Intel Xeon).", "optB88-vdW single point on a slab, with a search for lower electronic states, 2 runs (84 to 98 atoms): 71 to 101 s each on 16 vCPUs (AMD EPYC).", "RPBE single point on a slab, with a search for lower electronic states, 2 runs (84 to 98 atoms): 30 to 72 s each on 16 vCPUs (AMD EPYC, Intel Xeon).", "rev-vdW-DF2 force constants of an adsorbate by finite differences in the DFT code, 3 runs (98 atoms): 511 to 941 s each on 16 vCPUs (AMD EPYC, Intel Xeon)."]}